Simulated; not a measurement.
{"material": "amorphous Ge₃₇Se₄₆Te₁₇", "family": "infrared chalcogenide glasses", "design": {"base": "Se", "second": "Ge", "second_percent": 37, "third": "Te", "third_percent": 17, "fourth": null, "fourth_percent": 0}, "nominal_atomic_percent": {"Ge": 37.0, "Se": 46.0, "Te": 17.0}, "method": "One cell of this glass, which learned potentials quenched from the melt and DFT then relaxed. One cell's values scatter about the glass's. The melts were cooled under a load, which was chosen to bring six trial glasses near their measured densities. So fast a quench leaves more disorder than a real glass has, and the composition may really crystallise or unmix. VASP then calculated the cells in r²SCAN+rVV10 at one k-point, without spin. A cell counts as relaxed if no force is over 0.15 eV/Å. A learned potential proposes how the ions follow a strain or a field, and directions in which it slides are pinned. That can leave one cell's modulus a fifth too high. The moduli are Voigt's averages, an upper bound. Neighbours are counted within 0.4 Å of the sum of their covalent radii but not across four-membered rings, and their means are over the atoms. The mean bond length averages each kind of bond's median. The formation energy is from the elements' crystals and molecules, whose runs had their own cutoff and k-meshes, with no correction. The electrons' responses are plain r²SCAN's. The spectrum is of independent electrons on a finer mesh, with the empty bands raised by HSE06's shift. Tauc's line is fitted where α is 100,000 to 400,000 per cm. The index is at 1550 nm, from that spectrum alone. The index leaves out the defects' absorption, below the Tauc gap or under 0.25 eV in r²SCAN. A nearly gapless cell's index can be a fifth from the others'.", "check_against_measurements": {"summary": "Against measurements on chalcogenide films and glasses, this method's mean error, and its root-mean-square error in a change, were: density 3% low and 4% (32 cases, and 1 with no value); Young's modulus 14% low and 20% (32 cases); index 7% high and 11% (18 cases); dielectric constant κ 4% high and 24% (8 cases, and 2 with no value); Tauc gap 22% low and 29% (27 cases). Over amorphous materials of all sorts, they were 1% high and 2% for 50 bond lengths, and 1% high and 13% for 53 coordination numbers. Between like materials the Tauc gap did no better than predicting no change. There were too few cases to judge dielectric constant κ. No formation energy or thermal conductivity was compared.", "properties": {"density": {"bar": "met", "least_change_taken_as_resolved": "10%"}, "Young's modulus": {"bar": "missed, with an error in a change of 20%, against a bar of 13% and 44% for predicting no change", "least_change_taken_as_resolved": "22%"}, "refractive index": {"bar": "missed, with an error in a change of 11%, against a bar of 3.5% and 22% for predicting no change", "least_change_taken_as_resolved": "13%"}, "mean bond length": {"bar": "missed, with an error in a change of 2.7% among films, against a bar of 2% and 22% for predicting no change", "least_change_taken_as_resolved": "4%"}, "mean coordination number": {"bar": "missed, with an error in a change of 13% (15% among films), against a bar of 10% and 69% for predicting no change", "least_change_taken_as_resolved": "17%"}}, "failed": {"Tauc gap, between like materials": "an error in a change of 29%, against a bar of 9% and 24% for predicting no change"}}, "atoms_in_the_cell": {"Ge": 37, "Se": 46, "Te": 17}, "density_g_per_cm3": 4.58, "youngs_modulus_gpa": 17.936, "mean_coordination": 2.72, "mean_bond_length_angstrom": 2.464, "formation_energy_ev_per_atom": -0.12, "static_dielectric_constant": 13.034, "refractive_index": 3.031, "tauc_gap_ev": 0.901, "bulk_modulus_gpa": 14.215, "shear_modulus_gpa": 6.953, "electronic_dielectric_constant": 8.201, "hse06_gap_between_levels_at_gamma_ev": 1.178, "failures": [], "structure_from_the_learned_potential": {"cubic_cell_side_angstrom": 14.498, "positions_angstrom": {"Ge": [[2.794, 1.736, 10.628], [10.651, 2.597, 5.351], [2.199, 7.163, 8.466], [9.35, 13.486, 10.422], [5.54, 6.592, 7.677], [1.148, 13.889, 12.526], [1.914, 8.097, 11.611], [12.308, 3.286, 10.884], [13.778, 12.335, 0.864], [8.154, 1.217, 7.737], [1.78, 0.904, 1.058], [7.142, 2.838, 3.718], [8.778, 8.275, 6.554], [0.742, 10.502, 14.445], [14.261, 3.461, 2.648], [14.218, 8.386, 10.368], [4.753, 0.563, 3.039], [5.753, 10.232, 6.373], [14.047, 9.522, 4.884], [9.322, 4.995, 0.427], [10.512, 13.365, 0.932], [6.127, 6.779, 0.917], [10.589, 9.997, 14.35], [7.935, 11.796, 13.605], [6.126, 13.667, 5.464], [11.664, 6.173, 12.185], [6.122, 0.264, 13.294], [5.739, 7.522, 3.931], [13.104, 13.926, 10.635], [10.98, 8.044, 5.426], [3.474, 9.115, 14.135], [13.206, 0.768, 8.467], [13.752, 5.813, 4.582], [12.706, 9.686, 2.845], [5.05, 3.318, 9.46], [5.822, 14.111, 10.778], [10.439, 2.696, 2.136]], "Se": [[7.088, 4.984, 14.183], [1.409, 3.25, 0.938], [4.697, 12.322, 6.826], [2.385, 0.268, 3.253], [5.246, 1.398, 5.264], [8.577, 3.23, 6.669], [10.724, 8.433, 3.103], [3.218, 6.474, 10.479], [12.134, 8.426, 11.513], [12.316, 9.676, 6.531], [11.898, 1.178, 11.922], [2.734, 10.399, 1.449], [7.98, 10.329, 5.592], [5.66, 8.331, 13.719], [7.043, 6.487, 5.744], [10.694, 6.814, 14.287], [11.959, 12.18, 13.712], [4.385, 9.289, 4.685], [11.298, 12.308, 9.983], [13.662, 8.869, 0.901], [7.527, 7.974, 2.451], [3.443, 5.996, 6.764], [13.341, 5.583, 2.244], [12.531, 1.793, 2.814], [5.65, 12.31, 13.711], [5.876, 1.123, 8.626], [6.591, 5.13, 9.233], [9.565, 1.235, 9.609], [0.836, 7.545, 4.941], [8.88, 11.491, 1.302], [8.969, 10.081, 12.435], [10.157, 2.88, 14.286], [5.956, 13.002, 3.195], [4.622, 2.858, 11.741], [2.822, 3.099, 8.649], [3.206, 14.464, 13.973], [0.791, 1.77, 11.767], [1.878, 7.327, 13.845], [14.134, 0.154, 0.232], [11.751, 5.836, 5.885], [13.55, 4.746, 12.36], [9.555, 4.818, 2.804], [8.338, 13.775, 6.326], [5.756, 2.124, 1.65], [9.177, 1.195, 3.52], [13.276, 3.148, 8.716]], "Te": [[8.913, 7.961, 8.989], [1.356, 11.328, 4.694], [11.489, 0.261, 6.517], [3.278, 13.682, 10.201], [8.932, 14.157, 12.971], [3.244, 10.306, 11.831], [14.369, 10.701, 9.234], [14.209, 6.568, 8.529], [7.231, 12.171, 9.743], [0.583, 3.652, 5.112], [1.019, 0.161, 7.347], [14.001, 13.359, 5.408], [10.122, 4.716, 10.72], [5.45, 9.007, 8.7], [12.149, 12.276, 3.012], [2.467, 9.827, 8.311], [4.275, 5.922, 2.547]]}}, "structure_relaxed_by_dft": {"cubic_cell_side_angstrom": 14.546, "positions_angstrom": {"Ge": [[2.813, 1.744, 10.555], [10.695, 2.541, 5.462], [2.202, 7.181, 8.452], [9.396, 13.452, 10.487], [5.563, 6.607, 7.643], [1.24, 13.937, 12.454], [1.881, 8.104, 11.645], [12.261, 3.241, 10.922], [13.86, 12.388, 0.879], [8.191, 1.202, 7.823], [1.822, 0.93, 1.024], [7.204, 2.897, 3.8], [8.799, 8.337, 6.566], [0.81, 10.593, 0.002], [14.267, 3.458, 2.657], [14.234, 8.387, 10.409], [4.849, 0.603, 3.025], [5.746, 10.282, 6.347], [14.094, 9.592, 4.961], [9.373, 5.004, 0.456], [10.583, 13.469, 0.904], [6.162, 6.792, 0.882], [10.64, 10.095, 14.442], [7.958, 11.871, 13.714], [6.182, 13.717, 5.511], [11.686, 6.158, 12.289], [6.143, 0.214, 13.394], [5.757, 7.565, 3.934], [13.156, 13.946, 10.631], [10.987, 8.112, 5.45], [3.466, 9.099, 14.211], [13.127, 0.736, 8.474], [13.725, 5.857, 4.593], [12.788, 9.769, 2.912], [5.094, 3.377, 9.488], [5.881, 14.196, 10.806], [10.466, 2.679, 2.207]], "Se": [[7.158, 5.011, 14.189], [1.383, 3.269, 0.971], [4.678, 12.354, 6.801], [2.482, 0.235, 3.19], [5.303, 1.409, 5.278], [8.635, 3.223, 6.758], [10.834, 8.448, 3.105], [3.224, 6.515, 10.485], [12.156, 8.405, 11.576], [12.353, 9.704, 6.612], [12.013, 1.139, 12.008], [2.803, 10.371, 1.511], [7.956, 10.347, 5.5], [5.637, 8.309, 13.715], [7.05, 6.473, 5.713], [10.753, 6.832, 14.399], [12.05, 12.252, 13.75], [4.377, 9.328, 4.656], [11.338, 12.269, 10.027], [13.728, 8.991, 0.922], [7.556, 7.97, 2.435], [3.473, 6.002, 6.736], [13.319, 5.57, 2.252], [12.576, 1.761, 2.838], [5.661, 12.322, 13.814], [5.901, 1.148, 8.657], [6.626, 5.19, 9.243], [9.561, 1.196, 9.726], [0.797, 7.565, 4.922], [8.956, 11.563, 1.341], [8.979, 10.136, 12.555], [10.25, 2.891, 14.396], [6.058, 13.074, 3.229], [4.626, 2.836, 11.749], [2.912, 3.138, 8.589], [3.261, 0.234, 13.877], [0.744, 1.73, 11.578], [1.885, 7.299, 13.884], [14.25, 0.142, 0.206], [11.723, 5.886, 5.892], [13.566, 4.721, 12.342], [9.548, 4.812, 2.846], [8.384, 13.813, 6.404], [5.85, 2.197, 1.666], [9.204, 1.186, 3.605], [13.038, 3.131, 8.686]], "Te": [[9.012, 8.059, 8.984], [1.386, 11.397, 4.719], [11.462, 0.146, 6.483], [3.334, 13.726, 10.19], [8.963, 14.231, 13.035], [3.2, 10.322, 11.921], [14.364, 10.713, 9.251], [14.249, 6.58, 8.548], [7.236, 12.187, 9.805], [0.496, 3.689, 5.145], [0.972, 0.138, 7.488], [14.19, 13.493, 5.31], [10.049, 4.66, 10.969], [5.443, 9.032, 8.659], [12.202, 12.375, 3.033], [2.418, 9.837, 8.394], [4.279, 6.002, 2.52]]}}, "run_times": ["melt and quench on a learned NEP in LAMMPS, and an anneal on PET-MAD-S 1.6, 6 runs (100 atoms): 672 to 730 s each on 4 vCPUs (Intel Xeon).", "r²SCAN+rVV10 relaxation in VASP, 6 runs (100 atoms): 344 to 1,231 s each on 16 vCPUs (AMD EPYC).", "r²SCAN response to a field in VASP, 4 runs (100 atoms): 1,457 to 3,873 s each on 16 vCPUs (AMD EPYC, Intel Xeon).", "r²SCAN+rVV10 force constants in VASP, 4 runs (100 atoms): 381 to 635 s each on 16 vCPUs (AMD EPYC, Intel Xeon).", "r²SCAN+rVV10 elastic constants in VASP, 6 runs (100 atoms): 683 to 1,355 s each on 16 vCPUs (AMD EPYC).", "HSE06 levels in VASP, 4 runs (100 atoms): 163 to 220 s each on 16 vCPUs (AMD EPYC, Intel Xeon).", "r²SCAN optical spectrum in VASP, 4 runs (100 atoms): 397 to 734 s each on 16 vCPUs (AMD EPYC, Intel Xeon)."]}